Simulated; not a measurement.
{"formula": "BaIn2Sn2", "space_group": "I4/mmm", "property": "Bader charges", "method": {"name": "r²SCAN, with Bader's analysis of the density", "program": "our DFT code", "known_error": "In our tests on over 100 crystals, our DFT code's and VASP's mean charges of an element differed by 0.01 e in the median, and by about 0.3 e at most, in perchlorates, where our DFT code's match a calculation with all the electrons."}, "notes": ["Sites are numbered by element in the order of the structure's list, and are given only where an element's atoms differ by 0.05 e or more.", "A Bader charge is not an oxidation state: in a salt it's usually smaller, and in an alloy it also counts how the atoms share the space.", "Our own script averages the atoms' charges, and gives any maximum of the density on a bond between two like atoms of a non-metal or metalloid to those atoms.", "Electrons between the atoms, as in an electride, count as an atom's unless the density has a maximum there.", "The values leave out spin–orbit coupling.", "The remaining notes are on the crystal's structure and ground state.", "Another structure of this formula, one from OQMD in space group I4/mmm too but with its atoms arranged differently, lies 61 meV per atom below the crystal.", "r²SCAN puts grey tin, the reference for Sn, about 0.1 eV per atom too far below white tin, the metal (against the real difference in Mehl et al., arXiv:2010.07168). So a metal's formation energy can be about 0.1 eV too high for each Sn atom, as our fit to measured intermetallics also finds, with a wide scatter. That changes its energy above the hull only where elemental Sn is a competing phase."], "values": {"mean_charges_e": {"Ba": 1.29, "In": -0.14, "Sn": -0.51}, "charges_of_unlike_sites_e": {"In1": -0.11, "In2": -0.16, "Sn1": -0.39, "Sn2": -0.63}, "mean_basin_volumes_Å3": {"Ba": 31.2, "In": 29.9, "Sn": 34.2}}, "structure": {"cell": {"a": 5.102, "c": 24.508}, "sites": [["Ba", "4e", 0, 0, 0.1221], ["In", "4c", 0, 0.5, 0], ["In", "4e", 0, 0, 0.313], ["Sn", "4d", 0, 0.5, 0.25], ["Sn", "4e", 0, 0, 0.4284]], "relaxed_in": "r²SCAN", "starting_structure": "a calculated one from the Alexandria database"}, "ground_state": {"method": "r²SCAN", "program": "our DFT code", "energy_above_hull_meV_per_atom": 78, "magnetic_order": "none"}, "run_times": {"this_property": ["Our DFT code, r²SCAN single point with Bader charges (10 atoms, 288 k-points): 39 s on 4 vCPUs (Intel Xeon)."]}}